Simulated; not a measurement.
{"series": "The size of Pt on a site of Al in metals", "what_changes": "the host", "about": "These values are gathered from the members' own records, and the series may have further members that aren't given here. A pair of members is compared in the methods that have both. The methods disagree on it if two put it in opposite orders, each by more than any stated margin, and it's otherwise too close to tell if one is within that margin. Signs are counted likewise. A percentage is null where the mean size is within the margin. Agreement between methods doesn't show that they're right.", "quantities": [{"quantity": "the relaxation volume, in Å³", "methods_and_checks": ["Plane-wave PAW DFT, from supercells' stresses, with each method on its own lattice. On about 4×4×4 k-points the main method (PBEsol, or RPBE in Fe, Co and Ni) missed 63 measured volumes of solutes and vacancies in elemental metals by just over 25% of their mean size on average, with every clear sign right, which narrowly fails a mark that was set beforehand. It was worst in iron and for both vacancies that were checked, whose contractions came out about twice the measured ones. No compound was checked. The series' departures from straight lines depend on the k-mesh, and are unsure."], "members": [{"member": "B2 NiAl", "PBEsol": 2.5, "r²SCAN": 2.7, "RPBE": 2.9}, {"member": "B2 RuAl", "PBEsol": 3.2, "r²SCAN": 3.5, "RPBE": 3.5}, {"member": "θ-phase CuAl2", "PBEsol": -3.4, "r²SCAN": -2.9, "RPBE": -2.9}], "agreement": {"margin": 0.7, "all methods": {"on_each_member's_sign": {"agree": 3, "disagree": 0}, "on_each_pair's_order": {"agree": 2, "disagree": 0, "too_close_to_tell": 1}}, "r²SCAN against PBEsol": {"on_each_member's_sign": {"agree": 3, "disagree": 0}, "on_each_pair's_order": {"agree": 2, "disagree": 0, "too_close_to_tell": 1}, "mean_difference": 0.333, "mean_absolute_difference_as_percent_of_the_mean_size": 11.0, "mean_absolute_difference_in_changes_between_members_as_percent_of_their_mean_size": 4.5}, "RPBE against PBEsol": {"on_each_member's_sign": {"agree": 3, "disagree": 0}, "on_each_pair's_order": {"agree": 2, "disagree": 0, "too_close_to_tell": 1}, "mean_difference": 0.4, "mean_absolute_difference_as_percent_of_the_mean_size": 13.2, "mean_absolute_difference_in_changes_between_members_as_percent_of_their_mean_size": 3.0}}}]}